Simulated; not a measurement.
{"formula": "CsLaMgTe3", "space_group": "Cmcm", "property": "band gap", "method": {"name": "HSE06, without phonons or spin–orbit coupling, but for the values that name the coupling", "program": "dft", "known_error": "In our tests on 150 semiconductors to which it gave 1 to 4 eV, HSE06 missed the measured gap by 0.3 eV on average, and was up to about 1 eV too narrow in ionic ones."}, "notes": ["The change that spin–orbit coupling makes to the gap is from HSE06 made self-consistent with it.", "In our tests on 16 gaps under 4 eV, HSE06 with the coupling was 0.2 eV narrower than measured on average, and it can be 1 eV narrower in an ionic crystal.", "Coordinates of k are in the reciprocal axes of the conventional cell."], "values": {"band_gap_eV": 2.51, "gap_type": "indirect", "valence_top_at": "Γ", "conduction_bottom_at": "zone-boundary point k = (0, 1, 0)", "least_direct_gap_eV": 2.65, "least_direct_gap_at": "zone-boundary point k = (0, 1, 0)", "band_gap_with_spin_orbit_eV": 2.27, "least_direct_gap_with_spin_orbit_eV": 2.39}, "structure": {"cell": {"a": 4.676, "b": 16.559, "c": 12.324}, "sites": [["Cs", "4c", 0, 0.2568, 0.25], ["La", "4a", 0, 0, 0], ["Mg", "4c", 0, 0.5396, 0.25], ["Te", "4c", 0, 0.9402, 0.25], ["Te", "8f", 0, 0.3723, 0.5592]], "relaxed_in": "r²SCAN+rVV10", "starting_structure": "a calculated one from the Alexandria database"}, "ground_state": {"method": "r²SCAN+rVV10", "program": "dft", "energy_above_hull_meV_per_atom": 8, "band_gap_eV": 2.19, "band_gap_with_spin_orbit_eV": 1.98, "magnetic_order": "none"}, "run_times": {"this_property": ["HSE06 single point with band energies (12 atoms, 24 k-points, bands at 6 k-points): 34 s on 32 vCPUs (Intel Xeon).", "HSE06 single point with band energies (12 atoms, 10 k-points, bands at 1 k-point): 15 s on 16 vCPUs (Intel Xeon).", "HSE06+SOC single point with band energies (12 atoms, 10 k-points, bands at 1 k-point): 90 s on 32 vCPUs (Intel Xeon).", "Together these used 70 vCPU-minutes."]}}